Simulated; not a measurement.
{"formula": "Ti4SnP2S", "space_group": "P-6m2", "property": "plasma frequency and Fermi velocity", "method": {"name": "r²SCAN", "program": "The DFT code and BoltzTraP2 26.3.1", "known_error": "In our tests on 28 metals, its plasma frequencies missed the measured ones by 13% in the median and were mostly too high, most of all in the magnets Fe and FeSn, at 1.7 and 2.6 times the measured."}, "notes": ["BoltzTraP2 interpolated the bands from 160 irreducible k-points. The sums over the Fermi surface are at 300 K, without spin–orbit coupling. The plasma frequency is Drude's, unscreened. All electrons are taken to have one mean free path λ, which isn't calculated. Correlations that make electrons heavier are left out."], "structure": {"cell": {"a": 3.506, "c": 12.573}, "sites": [["Ti", "2g", 0, 0, 0.3735], ["Ti", "2h", "1/3", "2/3", 0.1668], ["Sn", "1a", 0, 0, 0], ["P", "2i", "2/3", "1/3", 0.2672], ["S", "1d", "1/3", "2/3", 0.5]], "relaxed_in": "r²SCAN", "starting_structure": "a calculated one from the Open Quantum Materials Database"}, "values": {"plasma_frequency_eV": 3.2, "rms_fermi_velocity_1e5_m_per_s": 3.17, "resistivity_times_mean_free_path_1e-16_ohm_m2": 16.4, "lowest_plasma_frequency_eV": 2.23, "highest_plasma_frequency_eV": 3.59, "resistivity_times_mean_free_path_along_best_axis_1e-16_ohm_m2": 13.5, "resistivity_times_mean_free_path_along_worst_axis_1e-16_ohm_m2": 28.2}, "ground_state": {"method": "r²SCAN", "program": "dft", "energy_above_hull_meV_per_atom": 54, "magnetic_order": "none"}, "notes_on_the_results": {"notes": ["The plasma frequency is 3.59 eV in the ab plane and 2.23 along c, with a root mean square of 3.20. On their own k-mesh, these sums have 0.65 states per eV and atom at the Fermi level.", "The resistivity times λ is 13.5 × 10⁻¹⁶ Ω m² in the ab plane and 28.2 along c, with a harmonic mean of 16.4."]}, "run_times": {"this_property": ["r²SCAN single point with band energies, 2 runs (8 atoms, 484 k-points): 24 s (bands at 63 k-points) and 32 s (bands at 160 k-points) on 4 vCPUs (Intel Xeon).", "r²SCAN single point with band energies (8 atoms, 484 k-points, bands at 320 k-points): 17 s on 16 vCPUs (Intel Xeon).", "BoltzTraP2, band interpolation and Boltzmann transport, 2 runs (8 atoms, 8 bands): 4 s (63 irreducible k-points) and 4 s (160 irreducible k-points) on 4 vCPUs (AMD EPYC).", "Together these used 8.8 vCPU-minutes."]}}